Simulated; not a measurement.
{"formula": "Ba2Mg5Zn12", "space_group": "R-3m", "property": "orbital make-up of the electronic states", "method": {"name": "r²SCAN, with Löwdin's projections of the states", "program": "our DFT code", "known_error": "In our tests on 61 crystals, our DFT code and VASP agreed within 0.05 eV on a centre and 1 point on a share nine times in ten, but another choice of orbitals often changes a share by 10 to 60% of itself, and typically moves a centre by 0.1 eV, or by 0.3 for an early metal's d and 0.7 for a metal's p."}, "notes": ["Our DFT code projects the states on free atoms' orbitals, made orthogonal by Löwdin's method, and our own script averages over energy, so counts and shares are approximate.", "A shell's centre is the mean energy of the middle 80% of its filled states, over all its element's atoms, and its marks are the means around their 10% and 90% points. Its count includes its share of the bonds, so a formally empty shell has one too.", "In our tests against measurement (in arXiv:1505.05245 and arXiv:2007.11150), r²SCAN put the d states of Zn and Cd 1.6 to 3.2 eV too high.", "Energies are from the Fermi level, and states are counted down to −17 eV. A shell may have gaps between its marks, so its centre is a mean and needn't be a level. Weight in a distant band can pull a mark far out, and the centre too.", "Densities of states are of both spins, and are converged to about 5%, except beside narrow peaks and in dips. Those at the Fermi level are averaged over about 0.1 eV, so beside a steep edge they take in its tail.", "The empty d shell of Ba is projected on for the shares, and not for the counts.", "The d shell of Ba is wide enough to take in part of the neighbours' states, so its weight at the Fermi level can be too high.", "These states are calculated without spin–orbit coupling, which would split Ba 5p."], "caution": "Some of these results are doubtful; see the notes after them.", "structure": {"cell": {"a": 9.552, "c": 14.279}, "sites": [["Ba", "6c", 0, 0, 0.3444], ["Mg", "6c", 0, 0, 0.0994], ["Mg", "9d", 0.5, 0, 0.5], ["Zn", "18f", 0.2757, 0, 0], ["Zn", "18h", 0.1621, 0.8379, 0.4948]], "relaxed_in": "r²SCAN", "starting_structure": "a calculated one from the Alexandria database"}, "values": {"filled_shells": {"Ba 5p": {"electrons_per_atom": 6.0, "centre_eV": -13.32, "lower_mark_eV": -13.4, "upper_mark_eV": -13.2}, "Zn 3d": {"electrons_per_atom": 10.0, "centre_eV": -7.37, "lower_mark_eV": -7.7, "upper_mark_eV": -7.0}}, "states_at_the_fermi_level_per_eV_per_atom": 0.33, "mean_states_per_eV_per_atom_in_ranges_from_the_fermi_level": {"−1.5 to 0 eV": 0.41, "−0.3 to 0 eV": 0.45, "0 to 0.3 eV": 0.32, "0 to 1.5 eV": 0.3}, "shares_at_the_fermi_level_percent": {"Ba 5d": 27, "Zn 3d": 1, "the rest": 72}, "states_at_the_fermi_level_per_eV_per_atom_of_its_element": {"Ba 5d": 0.86, "Zn 3d": 0.004}}, "ground_state": {"method": "r²SCAN", "program": "our DFT code", "energy_above_hull_meV_per_atom": 77, "magnetic_order": "none"}, "notes_on_the_results": {"notes": ["Within 1.5 eV of the Fermi level the density of states, per eV and atom and averaged over about 0.1 eV, is highest (0.50) at −0.20 eV. It stays above half of that from −2.28 to +1.38 eV, which reaches beyond those 1.5 eV. Within 1.5 eV of the Fermi level it is lowest (0.24) at +1.45 eV.", "The rest of the states lies in shells that aren't named, such as most elements' outer s, or in no orbital, as between the atoms. At the Fermi level it is so large that the named shells are a poor description. Most metals' empty p shells aren't projected on, so their neighbours' counts and shares take in part of that weight."]}, "run_times": {"this_property": ["Our DFT code, r²SCAN single point with density of states, 2 runs (19 atoms, 5×5×5 k-mesh, 9×9×9 k-mesh for the density of states): 35 to 39 s each on 16 vCPUs (Intel Xeon).", "Of these, the runs added for the analysis of the shells (methods run: r²SCAN) used 9.3 vCPU-minutes.", "Of these, the runs added for the analysis of the Fermi level (methods run: r²SCAN) used 10 vCPU-minutes.", "A calculation may also rest on runs that weren't added for it."]}}